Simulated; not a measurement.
{"formula": "Sc(SeH)Se", "space_group": "Pmn2_1", "property": "effective masses", "method": {"name": "r²SCAN+rVV10 without spin–orbit coupling or phonons, as the bare bands' conductivity masses, averaged over each edge's carriers at 300 K", "program": "The DFT code and BoltzTraP2 26.3.1", "known_error": "In our tests against HSE06 with spin–orbit coupling, r²SCAN's mean masses were 8% off for the electrons of 12 semiconductors and 13% off for the holes of nine, which were mostly too light."}, "notes": ["The layers lie in the ac plane.", "A carrier's mass is the harmonic mean over directions.", "The distance to the next band is the least at one k-point, among the states within 0.1 eV of the edge.", "Coordinates of k are in the reciprocal axes of the conventional cell."], "caution": "The crystal's structure or ground state is in some doubt; see the notes after the results.", "values": {"electron_mass_mₑ": 1.1, "electron_masses_by_direction_mₑ": {"along c": 0.53, "along a": 1.3, "along b": 6.3}, "electron_mass_within_layers_mₑ": 0.75, "electron_density_of_states_mass_mₑ": 2.3, "effective_density_of_conduction_states_at_300_K_per_cm3": 8.8e+19, "conduction_bottom_at": "near k = (0.43, 0, 0)", "distance_to_the_next_conduction_band_eV": 0.0, "hole_mass_mₑ": 0.44, "hole_masses_by_direction_mₑ": {"along a": 0.22, "along c": 0.58, "along b": 2.0}, "hole_mass_within_layers_mₑ": 0.32, "hole_density_of_states_mass_mₑ": 0.59, "effective_density_of_valence_states_at_300_K_per_cm3": 1.1e+19, "valence_top_at": "Γ", "distance_to_the_next_valence_band_eV": 0.09}, "structure": {"cell": {"a": 3.888, "b": 8.125, "c": 5.332}, "sites": [["Sc", "2a", 0, 0.1236, 0], ["H", "2a", 0, 0.5976, 0.2638], ["Se", "2a", 0, 0.1143, 0.5012], ["Se", "2a", 0, 0.6434, 0.5306]], "relaxed_in": "r²SCAN+rVV10", "starting_structure": "a calculated one from the Alexandria database"}, "ground_state": {"method": "r²SCAN+rVV10", "program": "dft", "energy_above_hull_meV_per_atom": 17, "magnetic_order": "none"}, "notes_on_the_results": {"notes": ["The remaining notes are on the crystal's structure and ground state.", "At its size, the gap in r²SCAN+rVV10 is typically 20 to 40% too narrow, by our tests, and can be under half the real one."]}, "run_times": {"this_property": ["r²SCAN+rVV10 single point with band energies (8 atoms, 48 k-points, bands at 69 k-points): 16 s on 4 vCPUs (Intel Xeon).", "r²SCAN+rVV10 single point with band energies, 5 runs (8 atoms, 48 k-points): from 8 s (bands at 229 k-points) to 14 s (bands at 320 k-points) on 16 vCPUs (Intel Xeon), summing to 55 s.", "BoltzTraP2, band interpolation and Boltzmann transport (8 atoms, 4 bands, 757 irreducible k-points): 33 s on 4 vCPUs (AMD EPYC).", "Together these used 18 vCPU-minutes."]}}